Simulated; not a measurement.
{"formula": "C12H21NO", "space_group": "P-1", "property": "orbital make-up of the electronic states", "method": {"name": "r²SCAN+rVV10, with Löwdin's projections of the states", "program": "our DFT code", "known_error": "In our tests on 61 crystals, our DFT code and VASP agreed within 0.05 eV on a centre and 1 point on a share nine times in ten, but another choice of orbitals often changes a share by 10 to 60% of itself, and typically moves a centre by 0.1 eV, or by 0.3 for an early metal's d and 0.7 for a metal's p."}, "notes": ["Our DFT code projects the states on free atoms' orbitals, made orthogonal by Löwdin's method, and our own script averages over energy, so counts and shares are approximate.", "A shell's centre is the mean energy of the middle 80% of its filled states, over all its element's atoms, and its marks are the means around their 10% and 90% points. Its count includes its share of the bonds, so a formally empty shell has one too.", "What a shell has below the lowest energy that is counted, as in the 2s bands of N, O and F, is left out, so its count can be short.", "Energies are from the valence-band top, and states are counted down to −12 eV. A shell may have gaps between its marks, so its centre is a mean and needn't be a level. Weight in a distant band can pull a mark far out, and the centre too.", "The shares of the highest filled and the lowest empty state are means over any states that are degenerate with them. Those within 0.3 eV can differ, since a flatter band nearby can outweigh that state.", "The rest of the states lies in shells that aren't named, such as most elements' outer s, or in no orbital, as between the atoms.", "The remaining notes are on the crystal's structure and ground state.", "In a crystal of molecules, the gap in r²SCAN+rVV10 was typically 35 to 45% narrower than by G₀W₀ in our tests."], "values": {"filled_shells": {"C 2p": {"electrons_per_atom": 3.0, "centre_eV": -3.99, "lower_mark_eV": -8.1, "upper_mark_eV": -1.6}, "H 1s": {"electrons_per_atom": 0.7, "centre_eV": -4.44, "lower_mark_eV": -9.9, "upper_mark_eV": -1.8}, "O 2p": {"electrons_per_atom": 4.8, "centre_eV": -2.8, "lower_mark_eV": -7.6, "upper_mark_eV": 0.0}, "N 2p": {"electrons_per_atom": 3.6, "centre_eV": -2.99, "lower_mark_eV": -4.7, "upper_mark_eV": -1.7}}, "shares_within_0.3_eV_of_the_valence_band_top_percent": {"O 2p": 64, "C 2p": 28, "H 1s": 4, "the rest": 3}, "shares_within_0.3_eV_of_the_conduction_band_bottom_percent": {"C 2p": 45, "N 2p": 31, "H 1s": 8, "the rest": 15}, "shares_of_the_highest_filled_state_percent": {"O 2p": 64, "C 2p": 30, "H 1s": 4, "the rest": 3}, "shares_of_the_lowest_empty_state_percent": {"C 2p": 36, "N 2p": 21, "H 1s": 20, "the rest": 24}}, "structure": {"cell": {"a": 5.86, "b": 7.338, "c": 13.286, "alpha": 89.22, "beta": 86.91, "gamma": 76.51}, "sites": [["C", "2i", 0.0486, 0.0843, 0.2414], ["C", "2i", 0.0592, 0.7584, 0.1766], ["C", "2i", 0.0865, 0.0418, 0.8116], ["C", "2i", 0.1238, 0.7397, 0.7378], ["C", "2i", 0.1291, -0.0028, 0.3457], ["C", "2i", 0.122, 0.676, 0.2797], ["C", "2i", 0.184, 0.2254, 0.0744], ["C", "2i", 0.2528, 0.128, 0.174], ["C", "2i", 0.2678, 0.1148, 0.3999], ["C", "2i", 0.2603, 0.7887, 0.3383], ["C", "2i", 0.2976, 0.7026, 0.4431], ["C", "2i", 0.3954, 0.278, 0.0203], ["H", "2i", -0.0395, 0.6704, 0.324], ["H", "2i", 0.0341, 1.0016, 0.6093], ["H", "2i", 0.0432, 0.3249, 0.8609], ["H", "2i", 0.0428, 0.3515, 0.0874], ["H", "2i", 0.1423, 0.979, 0.8839], ["H", "2i", 0.1139, 0.1341, 0.0262], ["H", "2i", 0.1312, 0.715, 0.4866], ["H", "2i", 0.1859, 0.2644, 0.3949], ["H", "2i", 0.2188, 0.7532, 0.1289], ["H", "2i", 0.2462, 0.045, 0.7658], ["H", "2i", 0.2273, 0.5319, 0.2731], ["H", "2i", 0.2769, 0.0788, 0.4798], ["H", "2i", 0.3412, 0.2153, 0.2167], ["H", "2i", 0.3526, 0.3455, 0.9477], ["H", "2i", 0.3813, -0.0042, 0.1605], ["H", "2i", 0.4123, 0.7674, 0.4851], ["H", "2i", 0.3811, 0.5538, 0.4351], ["H", "2i", 0.4473, 0.0919, 0.3677], ["H", "2i", 0.464, 0.3737, 0.0662], ["H", "2i", 0.4323, 0.3505, 0.7151], ["H", "2i", 0.5375, 0.1535, 0.0061], ["O", "2i", 0.4838, 0.7808, 0.2873], ["N", "2i", 0.2664, 0.6036, 0.723]], "relaxed_in": "r²SCAN+rVV10", "starting_structure": "a measured one from the Crystallography Open Database"}, "ground_state": {"method": "r²SCAN+rVV10", "program": "our DFT code", "energy_above_hull_meV_per_atom": 98, "magnetic_order": "none"}, "notes_on_the_results": {"notes": ["The remaining notes are on the crystal's structure and ground state.", "Its volume ends 8% smaller than in the measured structure from which it began. The calculation leaves out thermal and zero-point expansion."]}, "run_times": {"this_property": ["Our DFT code, r²SCAN+rVV10 single point with density of states (70 atoms, 60 k-points, 400-point k-mesh for the density of states): 5.0 min on 16 vCPUs (Intel Xeon)."]}}